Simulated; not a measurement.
{"material": "amorphous As₂₇Ge₂₃Te₃₆Se₁₄", "family": "selector and phase-change alloys", "design": {"base": "Te", "second": "Ge", "second_percent": 23, "third": "Se", "third_percent": 14, "fourth": "As", "fourth_percent": 27}, "nominal_atomic_percent": {"As": 27.0, "Ge": 23.0, "Se": 14.0, "Te": 36.0}, "method": "One cell of this glass, which learned potentials quenched from the melt and DFT then relaxed. One cell's values scatter about the glass's. The melts were cooled under a load, which was chosen to bring six trial glasses near their measured densities. So fast a quench leaves more disorder than a real glass has, and the composition may really crystallise or unmix. VASP then calculated the cells in r²SCAN+rVV10 at one k-point, without spin. A cell counts as relaxed if no force is over 0.15 eV/Å. A learned potential proposes how the ions follow a strain or a field, and directions in which it slides are pinned. That can leave one cell's modulus a fifth too high. The moduli are Voigt's averages, an upper bound. Neighbours are counted within 0.4 Å of the sum of their covalent radii but not across four-membered rings, and their means are over the atoms. The mean bond length averages each kind of bond's median. The formation energy is from the elements' crystals and molecules, whose runs had their own cutoff and k-meshes, with no correction. The electrons' responses are plain r²SCAN's. The spectrum is of independent electrons on a finer mesh, with the empty bands raised by HSE06's shift. Tauc's line is fitted where α is 100,000 to 400,000 per cm. The index is at 1550 nm, from that spectrum alone. The index leaves out the defects' absorption, below the Tauc gap or under 0.25 eV in r²SCAN. A nearly gapless cell's index can be a fifth from the others'.", "check_against_measurements": {"summary": "Against measurements on chalcogenide films and glasses, this method's mean error, and its root-mean-square error in a change, were: density 3% low and 4% (32 cases, and 1 with no value); Young's modulus 14% low and 20% (32 cases); index 7% high and 11% (18 cases); dielectric constant κ 4% high and 24% (8 cases, and 2 with no value); Tauc gap 22% low and 29% (27 cases). Over amorphous materials of all sorts, they were 1% high and 2% for 50 bond lengths, and 1% high and 13% for 53 coordination numbers. Between like materials the Tauc gap did no better than predicting no change. There were too few cases to judge dielectric constant κ. No formation energy or thermal conductivity was compared.", "properties": {"density": {"bar": "met", "least_change_taken_as_resolved": "10%"}, "Young's modulus": {"bar": "missed, with an error in a change of 20%, against a bar of 13% and 44% for predicting no change", "least_change_taken_as_resolved": "22%"}, "refractive index": {"bar": "missed, with an error in a change of 11%, against a bar of 3.5% and 22% for predicting no change", "least_change_taken_as_resolved": "13%"}, "mean bond length": {"bar": "missed, with an error in a change of 2.7% among films, against a bar of 2% and 22% for predicting no change", "least_change_taken_as_resolved": "4%"}, "mean coordination number": {"bar": "missed, with an error in a change of 13% (15% among films), against a bar of 10% and 69% for predicting no change", "least_change_taken_as_resolved": "17%"}}, "failed": {"Tauc gap, between like materials": "an error in a change of 29%, against a bar of 9% and 24% for predicting no change"}}, "atoms_in_the_cell": {"As": 26, "Ge": 22, "Se": 14, "Te": 35}, "density_g_per_cm3": 5.063, "youngs_modulus_gpa": 24.144, "mean_coordination": 2.742, "mean_bond_length_angstrom": 2.55, "formation_energy_ev_per_atom": 0.024, "static_dielectric_constant": 17.277, "refractive_index": 3.872, "tauc_gap_ev": 0.665, "bulk_modulus_gpa": 16.05, "shear_modulus_gpa": 9.663, "electronic_dielectric_constant": 12.096, "hse06_gap_between_levels_at_gamma_ev": 0.903, "failures": [], "structure_from_the_learned_potential": {"cubic_cell_side_angstrom": 14.364, "positions_angstrom": {"As": [[9.68, 4.202, 9.471], [10.485, 4.988, 4.131], [2.637, 13.099, 9.031], [11.631, 0.092, 12.693], [2.619, 7.1, 13.163], [8.76, 10.67, 10.018], [8.738, 6.148, 5.45], [9.408, 3.512, 11.839], [7.972, 1.511, 11.929], [3.66, 3.259, 5.386], [1.417, 12.777, 11.13], [5.929, 0.912, 4.032], [9.387, 13.789, 11.885], [3.714, 10.887, 6.284], [12.196, 12.155, 0.812], [10.755, 14.159, 0.639], [10.794, 8.855, 14.108], [9.072, 8.716, 8.492], [8.779, 9.407, 6.158], [10.247, 6.614, 13.053], [8.269, 2.287, 8.609], [8.961, 12.716, 14.101], [7.009, 14.046, 0.491], [12.818, 12.806, 4.295], [0.253, 0.687, 11.165], [2.806, 13.154, 3.65]], "Ge": [[2.465, 1.901, 11.121], [13.611, 5.349, 12.448], [4.487, 4.465, 3.368], [7.483, 6.913, 3.444], [7.705, 5.639, 10.115], [2.367, 9.423, 13.973], [13.48, 3.265, 4.428], [3.884, 11.349, 13.631], [4.893, 12.206, 9.618], [1.041, 1.797, 7.549], [7.371, 4.115, 5.523], [11.327, 9.479, 5.592], [11.583, 2.572, 12.426], [14.192, 11.984, 6.335], [9.877, 7.881, 1.789], [3.665, 5.172, 9.917], [0.416, 8.508, 6.975], [12.566, 10.004, 8.881], [1.908, 4.936, 5.859], [8.583, 12.69, 8.524], [3.858, 11.005, 2.834], [2.751, 13.477, 13.042]], "Se": [[8.603, 2.222, 6.197], [5.098, 10.313, 8.142], [0.734, 4.151, 7.817], [11.738, 6.595, 11.253], [14.011, 0.321, 8.705], [6.53, 13.846, 9.031], [11.879, 11.626, 7.274], [0.09, 9.855, 5.048], [6.702, 3.352, 3.289], [12.375, 3.913, 14.2], [5.431, 11.17, 1.067], [5.258, 10.167, 4.584], [8.12, 9.133, 2.787], [2.249, 4.151, 11.701]], "Te": [[0.04, 10.02, 12.942], [11.918, 4.312, 6.255], [13.177, 3.325, 10.558], [4.213, 13.498, 5.844], [5.74, 11.1, 11.851], [5.857, 4.154, 11.127], [8.0, 2.081, 0.109], [8.523, 5.667, 1.383], [4.929, 6.995, 3.853], [3.597, 7.694, 10.849], [3.663, 4.0, 0.927], [11.26, 0.498, 4.806], [11.971, 2.071, 2.641], [6.813, 7.314, 8.316], [4.839, 6.251, 14.255], [3.978, 0.688, 2.206], [8.099, 7.551, 11.902], [11.723, 7.291, 3.575], [4.532, 0.805, 12.269], [1.021, 0.64, 14.192], [7.804, 13.834, 2.969], [3.438, 1.316, 8.688], [0.604, 5.259, 3.65], [11.191, 10.614, 10.993], [13.244, 8.217, 0.396], [1.958, 9.344, 2.176], [2.695, 7.258, 6.744], [12.283, 7.655, 7.636], [10.196, 0.441, 8.749], [5.33, 4.322, 7.115], [14.215, 13.292, 2.081], [0.798, 9.989, 9.092], [11.091, 11.214, 3.084], [0.763, 1.283, 5.033], [8.403, 11.986, 6.026]]}}, "structure_relaxed_by_dft": {"cubic_cell_side_angstrom": 14.407, "positions_angstrom": {"As": [[9.651, 4.267, 9.477], [10.474, 4.938, 4.145], [2.698, 13.138, 9.145], [11.54, 0.106, 12.594], [2.781, 7.128, 13.246], [8.77, 10.771, 9.984], [8.772, 6.135, 5.512], [9.405, 3.617, 11.86], [7.925, 1.639, 11.922], [3.654, 3.283, 5.42], [1.44, 12.785, 11.186], [5.946, 0.931, 4.086], [9.269, 13.877, 11.866], [3.772, 10.975, 6.356], [12.307, 12.25, 0.698], [10.785, 14.198, 0.522], [10.903, 8.895, 14.169], [9.075, 8.76, 8.517], [8.798, 9.393, 6.159], [10.255, 6.682, 13.08], [8.3, 2.26, 8.649], [8.93, 12.778, 14.11], [7.005, 14.139, 0.52], [12.825, 12.716, 4.261], [0.205, 0.693, 11.199], [2.837, 13.198, 3.74]], "Ge": [[2.408, 1.926, 11.186], [13.616, 5.282, 12.476], [4.515, 4.498, 3.398], [7.546, 6.905, 3.463], [7.653, 5.678, 10.117], [2.474, 9.459, 14.019], [13.512, 3.296, 4.467], [3.982, 11.409, 13.708], [4.96, 12.296, 9.701], [1.058, 1.812, 7.594], [7.392, 4.076, 5.577], [11.331, 9.468, 5.626], [11.548, 2.586, 12.445], [14.162, 11.916, 6.345], [9.971, 7.882, 1.795], [3.555, 5.15, 9.89], [0.373, 8.488, 6.998], [12.564, 10.033, 8.997], [1.901, 4.948, 5.919], [8.65, 12.769, 8.445], [3.918, 11.063, 2.89], [2.789, 13.479, 13.11]], "Se": [[8.618, 2.149, 6.217], [5.056, 10.329, 8.276], [0.643, 4.163, 7.84], [11.745, 6.568, 11.271], [14.123, 0.276, 8.762], [6.53, 13.892, 8.869], [11.829, 11.536, 7.289], [0.063, 9.787, 5.045], [6.697, 3.353, 3.321], [12.372, 3.892, 14.247], [5.499, 11.281, 1.139], [5.3, 10.201, 4.661], [8.222, 9.137, 2.854], [2.192, 4.179, 11.76]], "Te": [[0.123, 10.002, 12.953], [11.93, 4.317, 6.293], [13.177, 3.262, 10.545], [4.321, 13.571, 5.901], [5.922, 11.314, 11.936], [5.817, 4.129, 11.014], [7.997, 2.107, 0.069], [8.571, 5.689, 1.369], [4.995, 6.987, 3.922], [3.618, 7.695, 10.865], [3.724, 4.072, 0.943], [11.333, 0.402, 4.814], [11.997, 2.055, 2.71], [6.799, 7.376, 8.319], [4.996, 6.294, 14.346], [3.996, 0.681, 2.272], [8.119, 7.603, 11.89], [11.807, 7.168, 3.524], [4.522, 0.792, 12.29], [1.097, 0.624, 14.294], [7.888, 14.01, 2.982], [3.436, 1.389, 8.772], [0.575, 5.347, 3.728], [11.16, 10.827, 11.044], [13.333, 8.096, 0.265], [2.046, 9.394, 2.174], [2.688, 7.259, 6.822], [12.268, 7.684, 7.696], [10.276, 0.479, 8.818], [5.346, 4.299, 7.169], [14.261, 13.381, 2.101], [0.778, 10.015, 9.098], [11.107, 11.256, 2.893], [0.742, 1.309, 5.075], [8.462, 11.995, 5.953]]}}, "run_times": ["melt and quench on a learned NEP in LAMMPS, and an anneal on PET-MAD-S 1.6, 6 runs (97 to 103 atoms): 949 to 1,176 s each on 4 vCPUs (AMD EPYC).", "r²SCAN+rVV10 relaxation in VASP, 6 runs (97 to 103 atoms): 296 to 620 s each on 16 vCPUs (AMD EPYC, Intel Xeon).", "r²SCAN response to a field in VASP, 3 runs (97 to 103 atoms): 1,101 to 1,966 s each on 16 vCPUs (AMD EPYC, Intel Xeon).", "r²SCAN+rVV10 force constants in VASP, 3 runs (97 to 103 atoms): 443 to 1,012 s each on 16 vCPUs (AMD EPYC, Intel Xeon).", "r²SCAN+rVV10 elastic constants in VASP, 6 runs (97 to 103 atoms): 611 to 1,715 s each on 16 vCPUs (AMD EPYC).", "HSE06 levels in VASP, 4 runs (97 to 103 atoms): 135 to 239 s each on 16 vCPUs (AMD EPYC, Intel Xeon).", "r²SCAN optical spectrum in VASP, 4 runs (97 to 103 atoms): 422 to 830 s each on 16 vCPUs (AMD EPYC).", "r²SCAN response to a field in VASP, with no result: 95 s on 16 vCPUs (AMD EPYC)."]}